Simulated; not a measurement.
{"formula": "CoMnWO6", "space_group": "P-31c", "property": "lattice thermal conductivity", "of": {"temperature_K": 300}, "method": {"name": "the phonons' Boltzmann equation with three-phonon, four-phonon and isotope scattering but none by spins, and wave-like tunnelling between branches, on forces from r²SCAN+U", "program": "The DFT code, phono3py 4.13 and FourPhonon 1.3, with our own scripts for the force constants", "known_error": "In our test of r²SCAN near 300 K on 44 crystals that are bonded in three dimensions, it lay typically 13% above single crystals' measured values and 50% above polycrystals', and one in ten was off by a factor of 2. None of those was a metal or a magnet, or held hydrogen."}, "notes": ["The crystal is taken as perfectly ordered, and any mixing of its elements on one kind of site, as in a solid solution, would usually lower the conductivity, and greatly if their masses differ widely.", "The conductivity is a mean over directions, for the perfect lattice as it is at 0 K, whether or not that survives to this temperature.", "The force constants were fitted to the forces in 78 randomly displaced supercells, with Born charges found by perturbation theory with PBEsol+U, on the crystal as relaxed in that, with a U of 3.32 eV on Co, 3.9 eV on Mn and 6.2 eV on W.", "The forces are those of the ferrimagnetic state that was calculated, at 0 K. Heat that the spins carry is left out, and so is their scattering of phonons. That scattering would lower the lattice's part, above all where the spins are disordered. In our test at 300 K, MnF₂, MnO and MnTe, and NiO and Fe₂O₃ with a U, came out at 0.7 to 1.4 times their measured conductivities, but Cr₂O₃ at 3.4 times.", "The strongest bonds set the cubic forces' share, which says little of a loosely held atom.", "The carriers' medians are weighted by the heat that each mode carries, and that of the free path needn't be the product of the other two. These medians follow whichever modes still carry the heat, so more scattering can raise them.", "Branches are counted from the lowest at each wavevector.", "The phonons' mesh has 405 wavevectors, and a listed mode's share of the heat is that of all its equivalent wavevectors together. The modes nearest Γ also stand for the longer waves that the mesh misses, so their shares, and those of the lowest frequencies, depend on the mesh.", "Tunnelling between branches is in the conductivity, and is left out of the shares of the heat and of the medians.", "The heat capacity and the diffusivity too are the vibrations' alone.", "Wavevectors q are in the reciprocal axes of the conventional cell.", "The values leave out spin–orbit coupling.", "The remaining notes are on the crystal's structure and ground state.", "In our tests on oxides, the gap in r²SCAN with a U missed measured ones by 0.5 eV on average, and was about as often too wide as too narrow.", "r²SCAN+U can choose the wrong magnetic order, or give one to a crystal that really has none."], "structure": {"cell": {"a": 4.955, "c": 8.915}, "sites": [["Co", "2b", 0, 0, 0], ["Mn", "2c", "1/3", "2/3", 0.25], ["W", "2d", "2/3", "1/3", 0.25], ["O", "12i", 0.0028, 0.3563, 0.1338]], "relaxed_in": "r²SCAN+U (U = 2.3 eV on Co, 1.7 eV on Mn and 3 eV on W)", "starting_structure": "a calculated one from the Alexandria database"}, "values": {"conductivity_W_per_m_K": 7.4, "conductivity_by_axis_W_per_m_K": {"a": 8.2, "b": 8.2, "c": 5.7}, "isotopically_pure_conductivity_W_per_m_K": 7.4, "conductivity_in_100_nm_grains_W_per_m_K": 4.3, "conductivity_by_axis_within_one_100_nm_grain_W_per_m_K": {"a": 4.9, "b": 4.9, "c": 3.3}, "frequency_below_which_heat_is_carried_in_100_nm_grains_cm-1": {"50%": 84, "90%": 294}, "percent_of_heat_by_the_lowest_three_branches_in_100_nm_grains": 50, "lattice_thermal_diffusivity_mm2_per_s": 2.6, "isochoric_heat_capacity_MJ_per_m3_K": 2.87, "heat_carriers": {"median_free_path_nm": 59, "median_speed_km_per_s": 3.0, "median_lifetime_ps": 14, "percent_of_heat_capacity_that_carries_half_the_heat": 0.49}, "frequency_below_which_heat_is_carried_cm-1": {"50%": 59, "90%": 186}, "percent_of_heat_by_frequency_cm-1": {"0 to 50": 31, "50 to 100": 43, "100 to 150": 12, "150 to 200": 5, "200 to 250": 1, "250 to 300": 2, "300 to 350": 2, "over 350": 4}, "percent_of_heat_by_branch": {"1": 16, "2": 26, "3": 26, "4": 2, "5": 9, "6": 5, "7 to 54": 15}, "modes_that_carry_the_most_heat": [{"branch": 3, "at": "q = (1/9, 0, 0)", "equivalent_wavevectors": 6, "frequency_cm-1": 59, "speed_km_per_s": 6.6, "lifetime_ps": 31, "percent_of_heat": 11.7}, {"branch": 2, "at": "q = (1/9, 0, 0)", "equivalent_wavevectors": 6, "frequency_cm-1": 32, "speed_km_per_s": 3.5, "lifetime_ps": 100, "percent_of_heat": 10.5}, {"branch": 1, "at": "q = (1/9, 0, 1/5)", "equivalent_wavevectors": 12, "frequency_cm-1": 37, "speed_km_per_s": 3.0, "lifetime_ps": 50, "percent_of_heat": 6.5}, {"branch": 3, "at": "q = (0, 0, 1/5)", "equivalent_wavevectors": 2, "frequency_cm-1": 39, "speed_km_per_s": 5.0, "lifetime_ps": 97, "percent_of_heat": 6.3}, {"branch": 3, "at": "q = (1/9, 0, 1/5)", "equivalent_wavevectors": 12, "frequency_cm-1": 67, "speed_km_per_s": 5.9, "lifetime_ps": 12, "percent_of_heat": 5.9}, {"branch": 2, "at": "q = (1/9, 0, 1/5)", "equivalent_wavevectors": 12, "frequency_cm-1": 39, "speed_km_per_s": 3.2, "lifetime_ps": 26, "percent_of_heat": 4.0}, {"branch": 2, "at": "q = (2/9, −1/9, 1/5)", "equivalent_wavevectors": 6, "frequency_cm-1": 59, "speed_km_per_s": 3.0, "lifetime_ps": 39, "percent_of_heat": 2.0}, {"branch": 2, "at": "q = (1/9, 1/9, 0)", "equivalent_wavevectors": 6, "frequency_cm-1": 53, "speed_km_per_s": 3.1, "lifetime_ps": 30, "percent_of_heat": 1.9}], "heat_capacity_weighted_anharmonic_linewidth_percent_of_frequency": 1.7, "cubic_forces_at_classical_thermal_displacements_percent_of_harmonic": 14, "four_phonon_percent_of_heat_carrying_phonons_scattering": 5, "tunnelling_percent_of_conductivity": 5}, "ground_state": {"method": "r²SCAN+U", "program": "dft", "energy_above_hull_meV_per_atom": 59, "magnetic_order": "ferrimagnetic"}, "notes_on_the_results": {"notes": ["The conductivity would be 5% higher without four-phonon scattering, and unchanged in the relaxation-time approximation.", "Our own correction for the longest sound waves, which phono3py's mesh samples poorly, gives 19% of the conductivity.", "The grains' walls are taken to scatter every phonon. The conductivity in grains includes 0.36 W/(m K) of tunnelling, which was calculated again with the walls' scattering added to the modes' widths. The values by axis within one grain include tunnelling.", "Tunnelling isn't calculated again for the mean values without four-phonon scattering and with one isotope of each element, but is held at 0.36 W/(m K).", "By the fitted force constants, the lowest optical mode at Γ is 83 cm⁻¹, moving the atoms mostly perpendicular to c, with 59% of its kinetic energy on W, 24% on O and 17% on Mn; and the lowest mode of the waves that double the cell, at A, is 54 cm⁻¹, moving the atoms mostly perpendicular to c, with 50% of its kinetic energy on W, 24% on O, 15% on Mn and 11% on Co. A mode can be low because its atoms are heavy, so these shares needn't show which atom is held most loosely.", "A separate calculation of its harmonic spectrum, by frozen waves, found no imaginary mode at its own wavevectors."]}, "run_times": {"this_property": ["Drawing of randomly displaced supercells: 2 s on 4 vCPUs (AMD EPYC).", "r²SCAN+U single point, 82 runs (spin-polarised): from 16 s (54 atoms, 6 k-points) to 3.5 min (90 atoms, 2×2×2 k-mesh) on 16 vCPUs, summing to 78 min.", "PBEsol+U single point, 5 runs (18 atoms, spin-polarised): from 12 s (75 k-points) to 33 s (320 k-points) on 4 vCPUs (Intel Xeon), summing to 85 s.", "PBEsol+U search for the lowest filling of the orbitals, 2 runs (18 atoms, 18 k-points, spin-polarised, light settings): 6 to 46 s each on 4 vCPUs (Intel Xeon).", "PBEsol+U relaxation (18 atoms, 75 k-points, spin-polarised, 6 steps): 8 s on 16 vCPUs (AMD EPYC).", "PBEsol+U single point with band energies, 3 runs (18 atoms, 320 k-points, spin-polarised): from 8 s (bands at 31 k-points) to 14 s (bands at 69 k-points) on 16 vCPUs (AMD EPYC), summing to 34 s.", "PBEsol+U DFPT permittivity and Born charges with their ground state (18 atoms, 75 k-points, further k-points of its own for the field's response, spin-polarised): 47 s on 16 vCPUs (AMD EPYC).", "phono3py and FourPhonon, phonon Boltzmann transport with three-phonon scattering and randomly sampled four-phonon processes, after a fit of force constants to given forces (18 atoms, 405 three-phonon q-points): 3.2 min on 16 vCPUs (Intel Xeon).", "Together these used 22 vCPU-hours."]}}